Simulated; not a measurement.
{"formula": "CaMgNp2O8", "space_group": "Cmmm", "property": "refractive index and optical absorption", "method": {"name": "r²SCAN by independent particles, moved to HSE06's gap, without excitons, local fields, phonons or spin–orbit coupling", "program": "dft", "known_error": "We have no test on magnets, and in our tests on 54 other crystals with direct gaps over 1.2 eV, it missed the refractive index measured below the gap by 3% on average."}, "notes": ["Spin–orbit coupling, which is left out, splits a partly filled f shell, and may change the gap and this spectrum markedly.", "The onsets share the error of HSE06's gap. We have no test on such magnets, and in our tests on four magnetic dioxides of actinides HSE06 missed the measured gap by 0.3 eV on average.", "The remaining notes are on the crystal's structure and ground state.", "A partly filled 5f shell has several states in r²SCAN, and a calculation can end in one that is up to 0.1 eV per atom above the lowest, with another gap and another ranking of the magnetic orders.", "The ground state's moments on neptunium are the spins alone, without the orbital moments that spin–orbit coupling brings. The real moments on neptunium, and their order, may be quite different, or they may vanish.", "r²SCAN puts the filled 5f levels of neptunium too high and the empty ones too low, so the real gap may be much wider than r²SCAN's, as it was by 1.5 to 2 eV in our tests of three dioxides.", "With spin–orbit coupling a gap in r²SCAN is usually too narrow, so it needn't be nearer the real one than the gap without.", "r²SCAN can choose the wrong magnetic order, or give one to a crystal that really has none."], "caution": "Some of these results are doubtful; see the notes after them.", "structure": {"cell": {"a": 6.636, "b": 6.988, "c": 6.944}, "sites": [["Ca", "2a", 0, 0, 0], ["Mg", "2d", 0, 0, 0.5], ["Np", "4l", 0, 0.5, 0.255], ["O", "4i", 0, 0.3224, 0], ["O", "4j", 0, 0.311, 0.5], ["O", "8o", 0.2108, 0, 0.2675]], "relaxed_in": "r²SCAN", "starting_structure": "a calculated one from the Alexandria database"}, "values": {"refractive_index_at_long_wavelengths": 2.08, "electronic_permittivity": 4.34, "refractive_index_at_589_nm": 2.15, "refractive_index_at_589_nm_by_polarisation": {"along a": 2.19, "along b": 1.92, "along c": 2.31}, "birefringence_at_long_wavelengths": 0.337, "birefringence_at_589_nm": 0.386, "abbe_number": 23, "onset_of_direct_absorption_at_1_per_μm_eV": 4.12, "onset_above_band_gap_eV": 0.89, "onset_of_direct_absorption_at_10_per_μm_eV": 4.23, "direct_absorption_at_589_nm_per_μm": 0, "efficiency_of_an_ideal_solar_cell_0.5_μm_thick_by_direct_absorption_percent": 0.4}, "ground_state": {"method": "r²SCAN", "program": "dft", "energy_above_hull_meV_per_atom": 26, "magnetic_order": "antiferromagnetic"}, "notes_on_the_results": {"notes": ["Every transition is moved up by 1.79 eV, which makes the least direct gap 3.30 eV, as in HSE06. The band gap in HSE06 is 3.24 eV, and without phonons nothing is absorbed between the two.", "The transition across r²SCAN's least direct gap is forbidden or nearly so: its Kane energy 2|p|²/m is under 0.01 eV. The first transition at that point whose mean Kane energy is 1 eV or more lies 2.76 eV higher.", "Direct absorption that is under 1 per μm, but can still matter in a thick piece, begins at the least direct gap of 3.30 eV.", "Some polarisation reaches 1 per μm at 3.87 eV, and at 4.15 eV all of them do, a spread of 0.28 eV. By axis, it is first reached at 4.15 eV along a, 3.87 eV along b and 4.12 eV along c. In between, the strongest absorption falls back to 0.94 per μm, at 4.02 eV.", "Up to 10 eV, the mean ε₂, smoothed by 0.1 eV, has 5 peaks, of which the lowest in energy and the most prominent are 2.6 at 4.5 eV, 3.8 at 5.3 eV, 4.3 at 7.4 eV and 4.9 at 8.8 eV.", "The shift exceeds the gap that it corrects, so the strength of the absorption near the edge is uncertain. Where that absorption is strong, the index is uncertain too, even at long wavelengths. In a magnet one shift for all transitions is crude, and those within an ion's own shell, which colour many such crystals, are missing. With Np, spin–orbit coupling could lower the edge by anything from almost nothing to about 1.2 eV, and no value from this spectrum is corrected for that. If p, d or f levels of Np form a band edge, spin–orbit coupling mixes them, which can brighten a weak or forbidden transition, though not one that parity forbids, and can shrink the spread between polarisations. r²SCAN misplaces the f levels of Np, so the transitions from or to them are unreliable."]}, "run_times": {"this_property": ["HSE06 single point with band energies, 2 runs (24 atoms, 30 k-points, bands at 8 k-points, spin-polarised): 7.9 to 9.6 min each on 16 vCPUs (Intel Xeon).", "PBEsol+U single point, 2 runs (24 atoms, 12 k-points, spin-polarised): 23 to 30 s each on 4 vCPUs (Intel Xeon).", "PBEsol+U search for the lowest filling of the orbitals (24 atoms, 12 k-points, spin-polarised, light settings): 25 s on 4 vCPUs (Intel Xeon).", "r²SCAN single point with independent-particle optics, 2 runs (24 atoms, 128 k-points, spin-polarised): 84 s (1 k-point for the optics, 92 empty bands) and 16 min (128 empty bands, k·p interpolation between the k-points) on 16 vCPUs (Intel Xeon).", "Together these used 9.5 vCPU-hours."]}}